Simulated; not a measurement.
{"formula": "La2MgCoSn", "space_group": "P4/mmm", "property": "orbital make-up of the electronic states", "method": {"name": "r²SCAN, with Löwdin's projections of the states", "program": "our DFT code", "known_error": "In our tests on 61 crystals, our DFT code and VASP agreed within 0.05 eV on a centre and 1 point on a share nine times in ten, but another choice of orbitals often changes a share by 10 to 60% of itself, and typically moves a centre by 0.1 eV, or by 0.3 for an early metal's d and 0.7 for a metal's p."}, "notes": ["Our DFT code projects the states on free atoms' orbitals, made orthogonal by Löwdin's method, and our own script averages over energy, so counts and shares are approximate.", "A shell's centre is the mean energy of the middle 80% of its filled states, over all its element's atoms, and its marks are the means around their 10% and 90% points. Its count includes its share of the bonds, so a formally empty shell has one too.", "Energies are from the Fermi level, and states are counted down to −12 eV, or −17 for La 5d, Sn 5s and Sn 5p. A shell may have gaps between its marks, so its centre is a mean and needn't be a level. Weight in a distant band can pull a mark far out, and the centre too.", "Densities of states are of both spins, and are converged to about 5%, except beside narrow peaks and in dips. Those at the Fermi level are averaged over about 0.1 eV, so beside a steep edge they take in its tail.", "The rest of the states lies in shells that aren't named, such as most elements' outer s, or in no orbital, as between the atoms. Most metals' empty p shells aren't projected on, so their neighbours' counts and shares take in part of that weight.", "The d shell of La is wide enough to take in part of the neighbours' states, so its weight in the filled states and at the Fermi level can be too high.", "The f shell of La is empty in the free atom, so its count is mixed in from other states, and its weight in the filled states and at the Fermi level depends much on the projection.", "These states are calculated without spin–orbit coupling, which would split Sn 5p.", "The remaining notes are on the crystal's structure and ground state.", "r²SCAN puts the magnetic metals Cr, Fe and Co too low in energy beside many of their compounds, so one that has been made can seem unstable, most of all where that element is among its competing phases."], "values": {"filled_shells": {"La 5d": {"electrons_per_atom": 2.4, "centre_eV": -1.99, "lower_mark_eV": -4.4, "upper_mark_eV": -0.6}, "La 4f": {"electrons_per_atom": 0.2, "centre_eV": -1.24, "lower_mark_eV": -2.3, "upper_mark_eV": -0.3}, "Co 3d": {"electrons_per_atom": 8.1, "centre_eV": -1.78, "lower_mark_eV": -2.5, "upper_mark_eV": -0.9}, "Sn 5s": {"electrons_per_atom": 1.5, "centre_eV": -6.77, "lower_mark_eV": -7.1, "upper_mark_eV": -5.6}, "Sn 5p": {"electrons_per_atom": 3.2, "centre_eV": -1.34, "lower_mark_eV": -2.9, "upper_mark_eV": -0.4}}, "states_at_the_fermi_level_per_eV_per_atom": 0.41, "mean_states_per_eV_per_atom_in_ranges_from_the_fermi_level": {"−1.5 to 0 eV": 0.93, "−0.3 to 0 eV": 0.41, "0 to 0.3 eV": 0.48, "0 to 1.5 eV": 0.6}, "shares_at_the_fermi_level_percent": {"La 5d": 40, "Sn 5p": 27, "Co 3d": 10, "La 4f": 8, "Sn 5s": 1, "the rest": 15}, "states_at_the_fermi_level_per_eV_per_atom_of_its_element": {"La 5d": 0.41, "La 4f": 0.078, "Co 3d": 0.21, "Sn 5s": 0.017, "Sn 5p": 0.55}}, "structure": {"cell": {"a": 5.15, "c": 5.029}, "sites": [["La", "2e", 0, 0.5, 0.5], ["Mg", "1a", 0, 0, 0], ["Co", "1b", 0, 0, 0.5], ["Sn", "1c", 0.5, 0.5, 0]], "relaxed_in": "r²SCAN", "starting_structure": "a calculated one from the Alexandria database"}, "ground_state": {"method": "r²SCAN", "program": "our DFT code", "energy_above_hull_meV_per_atom": 134, "magnetic_order": "none"}, "notes_on_the_results": {"notes": ["Within 1.5 eV of the Fermi level the density of states, per eV and atom and averaged over about 0.1 eV, is highest (1.53) at the lower end of that range. Within 1.5 eV of the Fermi level it is lowest (0.37) at −0.10 eV."]}, "run_times": {"this_property": ["Our DFT code, r²SCAN single point with density of states (5 atoms, 7×7×7 k-mesh, 13×13×13 k-mesh for the density of states): 19 s on 4 vCPUs (AMD EPYC)."]}}